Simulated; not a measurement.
{"formula": "FePO4", "space_group": "P-1", "property": "effective masses", "method": {"name": "r²SCAN+U without spin–orbit coupling or phonons, as the bare bands' conductivity masses, averaged over each edge's carriers at 300 K", "program": "The DFT code and BoltzTraP2 26.3.1"}, "notes": ["A carrier's mass is the harmonic mean over directions.", "The distance to the next band is the least at one k-point, among the states within 0.1 eV of the edge.", "The moments are held in their order, which a real crystal may have lost at 300 K. Another order, even of nearly the same energy, can halve or double a heavy mass.", "Values are capped at 50 mₑ. A heavier mass is only rough, and the interpolation's noise can make it far too light.", "These masses can depend strongly on the U, and with the same U two codes differed by a quarter in one of our tests. Real carriers in such a crystal may hop as small polarons, which are left out.", "The remaining notes are on the crystal's structure and ground state.", "In our tests on oxides, the gap in r²SCAN with a U missed measured ones by 0.5 eV on average, and was about as often too wide as too narrow.", "r²SCAN+U can choose the wrong magnetic order, or give one to a crystal that really has none."], "caution": "Some of these results are doubtful; see the notes after them.", "structure": {"cell": {"a": 5.271, "b": 5.309, "c": 6.329, "alpha": 73.98, "beta": 86.1, "gamma": 66.71}, "sites": [["Fe", "2i", 0.1967, 0.252, 0.2074], ["P", "2i", 0.1732, 0.1265, 0.7316], ["O", "2i", 0.0736, 0.9534, 0.276], ["O", "2i", 0.0894, 0.352, 0.8683], ["O", "2i", 0.2457, 0.2597, 0.5031], ["O", "2i", 0.4222, 0.8663, 0.8543]], "relaxed_in": "r²SCAN+U (U = 2.5 eV on Fe)", "starting_structure": "a calculated one from the Alexandria database"}, "values": {"electron_mass_mₑ": 42, "electron_masses_by_direction_mₑ": {"at 3° from c": 26, "at 19° from b": 34, "at 2° from the normal to the bc plane": "over 50"}, "electron_density_of_states_mass_mₑ": 18, "effective_density_of_conduction_states_at_300_K_per_cm3": 1.9e+21, "distance_to_the_next_conduction_band_of_its_spin_eV": 0.0, "hole_mass_mₑ": 6.0, "hole_masses_by_direction_mₑ": {"at 11° from the normal to the ab plane": 3.1, "at 17° from [1−10]": 8.7, "at 13° from [110]": 17}, "hole_density_of_states_mass_mₑ": 9.3, "effective_density_of_valence_states_at_300_K_per_cm3": 7.1e+20, "distance_to_the_next_valence_band_of_its_spin_eV": 0.0}, "ground_state": {"method": "r²SCAN+U", "program": "dft", "energy_above_hull_meV_per_atom": 0, "magnetic_order": "antiferromagnetic"}, "notes_on_the_results": {"notes": ["Electrons: 26.2 mₑ at 3° from c, 33.8 at 19° from b and 230 at 2° from the normal to the bc plane, with a harmonic mean of 41.6. Their density-of-states mass, with all bands and valleys, is 17.9 mₑ. At the edge's own wavevector, the next band of its spin lies 0.05 eV higher. Among the states within 0.1 eV of the edge, that vertical distance falls to zero.", "The magnetic cell is twice as large as the crystal's primitive cell. That folds the bands, so the next band can be the same one, brought from another wavevector."], "on_the_method": {"known_error": "We have no test on magnets or on bands as narrow as its electrons' and holes', whose masses depend strongly on the functional and the U, and whose real carriers often hop as small polarons."}}, "run_times": {"this_property": ["r²SCAN+U single point with band energies, 6 runs (24 atoms, 126 k-points, spin-polarised): from 17 s (bands at 1 k-point) to 86 s (bands at 271 k-points) on 16 vCPUs, summing to 5.2 min.", "BoltzTraP2, band interpolation and Boltzmann transport (24 atoms, 28 bands, 617 irreducible k-points): 19 s on 4 vCPUs (Intel Xeon).", "Together these used 85 vCPU-minutes."]}}